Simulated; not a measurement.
{"formula": "YP5", "space_group": "P2_1/m", "property": "point defect", "of": {"defect": "N on P's site", "site": ["P", "2e", 0.2809, 0.25, 0.8936]}, "method": {"name": "HSE06 supercell at one k-point, with the atoms held where r²SCAN left them after a search in PBEsol, and corrected for its size", "program": "VASP 6.6.1, with our DFT code for the band gap and the permittivities, and pydefect 0.10.1 for the correction", "known_error": "This sort of defect wasn't checked systematically, but donors' levels deeper than 0.1 eV were 0.3 eV from measured ones on average, and anion vacancies' 0.5 eV."}, "notes": ["An electron that might trap itself beside it wasn't sought. Only the nearest neighbours are listed, so longer bonds may be left out."], "caution": "Some of these results are doubtful; see the notes after them.", "structure": {"cell": {"a": 4.97, "b": 9.419, "c": 5.367, "beta": 102.24}, "sites": [["Y", "2e", 0.003, 0.25, 0.3475], ["P", "2e", 0.2809, 0.25, 0.8936], ["P", "4f", 0.2881, 0.5287, 0.4035], ["P", "4f", 0.3847, 0.5919, 0.0456]], "relaxed_in": "r²SCAN", "starting_structure": "a calculated one from the Materials Project"}, "values": {"host_band_gap_eV": 0.71, "stable_charges": [0], "transition_levels": []}, "ground_state": {"method": "r²SCAN", "program": "our DFT code", "energy_above_hull_meV_per_atom": 0, "magnetic_order": "none"}, "notes_on_the_results": {"notes": ["Charges from +2 to −2 were calculated, in a supercell of 48 atoms whose images lie 10.2 Å apart. There, at one mean-value k-point, away from Γ, VASP relaxed 15 defect structures with PBEsol, and then, with r²SCAN, the best at each charge that the defect held. A relaxation stops, often at its first step in the second functional, once it is predicted to gain under 4 meV more in the first or 8 meV in the second, and that gain is counted. One that runs out of steps may have up to 50 meV left. The size correction (after Kumagai and Oba) uses a static permittivity of 12.4 to 14.7 by axis. Of three sites it is on the one that is lowest at a charge of 0, by 0.07 and 0.40 eV in PBEsol. Its other charges were started only there, and on another site its levels may differ.", "VASP then ran HSE06 on two of the defect's structures and on the perfect cell, with the atoms held. Those are the states that were stable in r²SCAN or might become so, and the hybrid hasn't tested any other charge. The valence-band top is the perfect cell's highest level, moved by r²SCAN's step from its k-point to the true top, and the gap of 0.7 eV is HSE06's by our DFT code.", "The defect is neutral at every Fermi level, with no level found in the gap. No positive state was found to be stable in the gap (though the crossing (+1/0) lies only 0.29 eV inside the valence band). No negative state was found to be stable in the gap.", "Counting from the valence-band top, the study from r²SCAN's energies, in the same gap, has no level in the gap.", "At a charge of 0, it has 2 P at 1.72 Å, where P had 2 P at 2.20 Å, and lies 0.7 Å off the site.", "At a charge of +2 at least one starting structure didn't settle, or rearranged the whole cell, and is left out.", "The remaining notes are on the crystal's structure and ground state.", "In r²SCAN, a gap as narrow as this crystal's is often half the real one, or less."]}, "run_times": {"this_property": ["Our DFT code, r²SCAN single point (12 atoms, 40 k-points): 6 s on 4 vCPUs (AMD EPYC).", "Our DFT code, HSE06 single point with band energies (12 atoms, 72 k-points, bands at 2 k-points): 1.7 min on 16 vCPUs (AMD EPYC).", "Our DFT code, r²SCAN single point with band energies (12 atoms, 90 k-points, bands at 4 k-points): 12 s on 4 vCPUs (AMD EPYC).", "Our DFT code, r²SCAN DFPT Γ-point phonons, permittivity and Born charges with their ground state (12 atoms, 108 k-points, further k-points of its own for the field's response): 1.8 min on 16 vCPUs (AMD EPYC).", "pydefect, finite-size charge corrections, 17 runs: 2 to 3 s each on 4 vCPUs, summing to 38 s.", "Its runs, timed or not, include those on the perfect crystal, and the semilocal search for the defect's structures."]}}